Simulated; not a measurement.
{"formula": "W", "space_group": "Im-3m", "property": "sound speeds, the Debye temperature, and rough estimates of the thermal conductivity", "method": {"name": "Christoffel's equation for sound, starting from the crystal as relaxed in RPBE", "program": "dft", "run_in": "RPBE", "by_quantity": ["Debye temperature, longitudinal speed of sound, transverse speed of sound: RPBE, from the elastic constants"], "in_general": "The elastic constants, from strained cells in the ground state's own method, give the speeds and the Debye temperature. Cahill's model gives the conductivity of a glass, and Slack's formula a rough one for the crystal, with no scattering calculated and the anharmonicity guessed from Poisson's ratio. In our test on 51 measured crystals, with r²SCAN's elastic constants, Slack's was typically off by a factor of 2.6, either way. The ground state's own program gives the stresses. Our own scripts fit the elastic constants to them, and apply the published formulas."}, "structure": {"cell": {"a": 3.197}, "sites": [["W", "2a", 0, 0, 0]], "relaxed_in": "RPBE", "starting_structure": "a measured one from the Crystallography Open Database"}, "values": {"longitudinal_sound_speed_of_a_polycrystal_in_km/s": 5.13, "shear_sound_speed_of_a_polycrystal_in_km/s": 2.81, "Debye_mean_of_the_sound_speeds_in_km/s": 3.13, "highest_sound_speed_in_any_direction_in_km/s": 5.2, "lowest_sound_speed_in_any_direction_in_km/s": 2.75, "acoustic_impedance_of_a_polycrystal_in_MRayl": 95.9, "Debye_temperature_from_the_elastic_constants_in_K": 367, "least_lattice_thermal_conductivity_at_300_K_by_Cahill's_model_in_W/(m_K)": 0.84, "lattice_thermal_conductivity_at_300_K_by_Slack's_formula_in_W/(m_K)": null}, "notes_on_the_results": {"notes": ["Sound, from the elastic constants by the DFT code's RPBE: in a polycrystal 5.13 km/s lengthwise and 2.81 in shear, from a bulk modulus of 295 GPa, a shear modulus of 147 GPa and a density of 18.69 g/cm³. Its acoustic impedance is 95.9 MRayl.", "The three waves' speeds in km/s are 5.20, 2.75 and 2.75 along a. Over all directions they range from 2.75 to 5.20.", "Debye temperature: 367 K, from a mean speed of 3.13 km/s, which is over the single crystal's directions and weights the slowest waves most.", "Cahill's model gives 0.84 W/(m K) at 300 K for the conductivity that its lattice would have as a glass, which is roughly the least that it could have.", "In RPBE it is a metal, whose electrons carry and scatter heat, so Slack's estimate is left out."]}, "run_times": {"this_calculation": ["RPBE relaxation in a fixed cell for the elastic constants, 2 runs (1 atom, 29×29×29 k-mesh, 1 step): 5 to 6 s each on 4 vCPUs (AMD EPYC)."]}}